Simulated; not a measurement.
{"formula": "Pt6InGe", "space_group": "P4/mmm", "property": "orbital make-up of the electronic states", "method": {"name": "r²SCAN, with Löwdin's projections of the states", "program": "our DFT code", "known_error": "In our tests on 61 crystals, our DFT code and VASP agreed within 0.05 eV on a centre and 1 point on a share nine times in ten, but another choice of orbitals often changes a share by 10 to 60% of itself, and typically moves a centre by 0.1 eV, or by 0.3 for an early metal's d and 0.7 for a metal's p."}, "notes": ["Our DFT code projects the states on free atoms' orbitals, made orthogonal by Löwdin's method, and our own script averages over energy, so counts and shares are approximate.", "A shell's centre is the mean energy of the middle 80% of its filled states, over all its element's atoms, and its marks are the means around their 10% and 90% points. Its count includes its share of the bonds, so a formally empty shell has one too.", "Energies are from the Fermi level, and states are counted down to −12 eV, or −17 for In 5s, In 5p, Ge 4s and Ge 4p. A shell may have gaps between its marks, so its centre is a mean and needn't be a level. Weight in a distant band can pull a mark far out, and the centre too.", "Densities of states are of both spins, and are converged to about 5%, except beside narrow peaks and in dips. Those at the Fermi level are averaged over about 0.1 eV, so beside a steep edge they take in its tail.", "The rest of the states lies in shells that aren't named, such as most elements' outer s, or in no orbital, as between the atoms. Most metals' empty p shells aren't projected on, so their neighbours' counts and shares take in part of that weight.", "These states are calculated without spin–orbit coupling, which would split In 5p and Pt 5d."], "structure": {"cell": {"a": 3.974, "c": 7.937}, "sites": [["Pt", "1a", 0, 0, 0], ["Pt", "1b", 0, 0, 0.5], ["Pt", "4i", 0, 0.5, 0.2579], ["In", "1c", 0.5, 0.5, 0], ["Ge", "1d", 0.5, 0.5, 0.5]], "relaxed_in": "r²SCAN", "starting_structure": "a calculated one from the Alexandria database"}, "values": {"filled_shells": {"Pt 5d": {"electrons_per_atom": 9.0, "centre_eV": -3.37, "lower_mark_eV": -5.9, "upper_mark_eV": -1.1}, "In 5s": {"electrons_per_atom": 1.2, "centre_eV": -6.4, "lower_mark_eV": -9.1, "upper_mark_eV": -0.7}, "In 5p": {"electrons_per_atom": 2.0, "centre_eV": -4.9, "lower_mark_eV": -7.9, "upper_mark_eV": -2.0}, "Ge 4s": {"electrons_per_atom": 1.6, "centre_eV": -8.84, "lower_mark_eV": -11.4, "upper_mark_eV": -1.2}, "Ge 4p": {"electrons_per_atom": 2.5, "centre_eV": -5.43, "lower_mark_eV": -7.7, "upper_mark_eV": -2.0}}, "states_at_the_fermi_level_per_eV_per_atom": 0.5, "mean_states_per_eV_per_atom_in_ranges_from_the_fermi_level": {"−1.5 to 0 eV": 0.8, "−0.3 to 0 eV": 0.64, "0 to 0.3 eV": 0.38, "0 to 1.5 eV": 0.39}, "shares_at_the_fermi_level_percent": {"Pt 5d": 95, "In 5s": 2, "Ge 4p": 1, "the rest": 2}, "states_at_the_fermi_level_per_eV_per_atom_of_its_element": {"Pt 5d": 0.64, "In 5s": 0.073, "In 5p": 0.012, "Ge 4s": 0.001, "Ge 4p": 0.021}}, "ground_state": {"method": "r²SCAN", "program": "our DFT code", "energy_above_hull_meV_per_atom": 48, "magnetic_order": "none"}, "notes_on_the_results": {"notes": ["Within 1.5 eV of the Fermi level the density of states, per eV and atom and averaged over about 0.1 eV, is highest (1.44) at the lower end of that range. Within 1.5 eV of the Fermi level it is lowest (0.12) at +0.55 eV.", "The remaining notes are on the crystal's structure and ground state.", "Another structure of this formula, one built by analogy with a form of Pt₆GaGe, in space group I-42m, lies 7 meV per atom below the crystal."]}, "run_times": {"this_property": ["Our DFT code, r²SCAN single point with density of states (8 atoms, 405 k-points, 2,601-point k-mesh for the density of states): 13 s on 16 vCPUs (AMD EPYC)."]}}